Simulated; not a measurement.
{"material": "amorphous Hf₄₀Y₂₈Ta₂₇La₅ oxide", "nominal_atomic_percent": {"Hf": 13.47, "La": 1.68, "O": 66.33, "Ta": 9.09, "Y": 9.43}, "how_its_cells_were_made": "The learned potential PET-MAD-S 1.6 cooled 6 melts of about 99 atoms (starting temperature 4200 to 4500 K) at 93 to 99 K/ps, with its pressure corrected to DFT's, to 45% of their starting temperature, and then to 300 K in a few ps. VASP, in r²SCAN+rVV10 without spin, then relaxed each glass's atoms and volume at 0 K. Springs kept the hot anions from pairing. So fast a quench leaves more disorder than a real glass has, and the composition may really crystallise or unmix.", "cell": "Number 5 of 6. One cell's values scatter about the glass's.", "atoms_in_the_cell": {"Hf": 14, "La": 1, "O": 67, "Ta": 9, "Y": 10}, "structure": {"method": "A learned potential's quench, last relaxed in r²SCAN+rVV10 by our DFT code.", "cubic_cell_side_angstrom": 10.888, "positions_angstrom": {"Hf": [[10.59, 8.21, 4.54], [10.0, 5.87, 1.99], [7.84, 10.61, 4.21], [7.25, 7.48, 6.86], [6.12, 10.22, 8.77], [4.91, 4.63, 5.09], [8.79, 4.74, 4.95], [3.03, 9.78, 8.95], [1.3, 8.25, 1.04], [3.54, 1.95, 7.22], [4.22, 7.23, 2.76], [8.3, 5.09, 9.28], [6.09, 2.88, 9.96], [4.32, 0.06, 4.1]], "La": [[0.53, 7.67, 7.97]], "O": [[9.8, 6.59, 9.26], [4.7, 8.99, 9.62], [5.59, 8.92, 6.96], [7.25, 3.52, 8.39], [9.34, 4.71, 0.26], [7.57, 8.54, 4.81], [6.67, 4.88, 10.52], [7.35, 2.53, 0.67], [1.48, 9.46, 4.66], [3.65, 6.51, 4.69], [8.55, 0.47, 5.88], [9.15, 6.75, 3.77], [4.43, 0.31, 7.98], [2.74, 4.62, 10.52], [10.88, 1.41, 2.55], [1.73, 8.58, 9.96], [8.1, 6.79, 1.36], [5.11, 0.26, 2.27], [4.88, 2.71, 6.0], [4.31, 3.16, 8.77], [6.87, 4.15, 5.19], [7.53, 0.75, 8.21], [1.58, 10.61, 7.72], [4.82, 5.95, 1.16], [8.58, 4.36, 2.88], [7.94, 9.51, 2.37], [0.61, 7.27, 3.03], [2.67, 5.81, 2.44], [10.42, 9.57, 6.4], [4.45, 6.31, 9.0], [10.87, 4.49, 5.62], [8.32, 1.03, 2.8], [9.3, 0.41, 0.44], [5.83, 8.21, 1.9], [0.58, 1.63, 5.21], [10.01, 4.06, 8.34], [4.79, 3.14, 0.7], [3.57, 4.83, 6.69], [8.58, 6.14, 6.39], [2.31, 2.96, 1.71], [3.04, 0.54, 5.72], [2.46, 3.56, 4.52], [1.6, 5.64, 8.42], [2.72, 1.04, 3.19], [6.18, 6.32, 3.56], [7.07, 9.39, 10.41], [0.53, 6.38, 0.63], [1.69, 2.78, 7.57], [3.08, 8.5, 1.82], [9.02, 2.98, 5.97], [2.94, 8.3, 7.26], [4.4, 8.94, 4.41], [0.63, 7.05, 5.77], [10.09, 9.8, 9.1], [0.15, 2.59, 10.71], [5.61, 6.47, 6.25], [4.72, 4.13, 3.12], [2.61, 0.46, 10.12], [10.29, 1.31, 7.83], [0.28, 4.22, 2.85], [5.67, 0.87, 10.23], [7.93, 9.14, 7.85], [6.08, 0.52, 4.88], [9.92, 10.04, 3.86], [0.97, 10.36, 1.21], [10.11, 8.67, 1.24], [7.25, 6.84, 8.85]], "Ta": [[1.16, 10.8, 5.86], [10.76, 3.11, 6.92], [10.09, 10.54, 1.99], [3.37, 4.96, 8.54], [3.47, 4.46, 1.38], [9.14, 10.66, 7.58], [7.37, 7.69, 2.94], [1.41, 2.48, 3.41], [4.28, 7.9, 6.05]], "Y": [[6.59, 4.49, 1.86], [1.58, 5.58, 4.43], [5.74, 7.25, 10.51], [9.45, 2.69, 1.39], [6.98, 0.25, 1.04], [0.42, 0.68, 9.92], [7.05, 2.22, 6.45], [0.49, 4.67, 10.1], [3.57, 1.18, 1.02], [8.93, 8.35, 10.29]]}}, "density": {"method": "The volume that VASP's r²SCAN+rVV10 gave after the learned potential's quench.", "known_error": "It was 4% from the measured density (root mean square) in 45 oxide glasses and dense films.", "g_per_cm3": 8.01}, "thermal_conductivity": {"method": "Calculated by the harmonic theory of Allen and Feldman, in r²SCAN+rVV10 without spin, by our plane-wave PAW DFT code. That relaxed the cell's atoms again at its volume, to 0.003 eV/Å, and found its force constants by perturbation theory, at 500 eV and Γ. They were interpolated to 4×4×4 wavevectors, with the long-ranged forces of the Born charges. A mode's diffusivity sums its couplings to the others by the heat flux, and we gave that sum's delta function a Gaussian's standard deviation of 1 meV, which is four spacings of the lower half of the modes. The modes have Bose–Einstein statistics, and the structure is frozen at every temperature. Anharmonicity, the long free paths of sound waves, any electrons' heat and a film's interfaces are left out.", "known_error": "It usually reads low, and it failed its check on films. For about 55 bulk oxide glasses at room temperature, it gave a median 0.8 of the measured value, and 0.65 to 1.1 for eight in ten. About a quarter of those were measured as diffusivities, which we multiplied by our own heat capacities. For 19 oxide and nitride films the median was 0.8 too, but that range was 0.5 to 1.6, and it predicted the changes between one laboratory's films no better than assuming none. In–Zn and In–Ga–Zn oxides read 0.45 to 0.75, and no oxide of Hf or Zr could be checked. Other temperatures are nearly unchecked, and the cold values can be much lower still, as Si₃N₄'s was at 100 K.", "at_300_k_w_per_m_k": 0.845, "along_x_y_and_z_at_300_k_w_per_m_k": [0.919, 0.796, 0.819], "by_temperature_w_per_m_k": {"100 K": 0.427, "150 K": 0.587, "200 K": 0.703, "250 K": 0.786, "300 K": 0.845, "400 K": 0.918, "500 K": 0.959, "600 K": 0.983}}, "dielectric_response": {"method": "Perturbation theory in r²SCAN+rVV10 by our DFT code, on a shifted 2×2×2 mesh, with the ions' part from the harmonic modes at Γ. One soft mode can dominate that part in a cell.", "known_error": "These weren't themselves checked against measurements. In 356 oxide cells both constants were a median 2% above those of a method in VASP, whose static constant erred by about 25% against measured oxides. That one was 1.6 to 1.8 times too high for five of nine films with much La or Zr, and only 0.4 to 0.6 of the four highest measured constants, those of Nb₂O₅, SrTa₂O₆, LaLuO₃ and a bismuth borate.", "electronic_dielectric_constant": 4.36, "static_dielectric_constant": 24.4, "mean_born_charges_e": {"Hf": 5.08, "La": 4.47, "O": -2.5, "Ta": 5.87, "Y": 3.93}}, "run_times": ["r²SCAN+rVV10 relaxation, perturbation theory with a field and Allen–Feldman sums in our DFT code (101 atoms): 638 s on 16 vCPUs (AMD EPYC)."]}